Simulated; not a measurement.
{"formula": "Zn2Sn3O8", "space_group": "C2/m", "property": "large polarons", "method": {"name": "r²SCAN, by Fröhlich's model and Feynman's solution of it, from the band masses, the Born charges and the vibrations at Γ", "program": "dft", "known_error": "In our tests on six simple semiconductors and halides, the electrons' coupling lay within 20% of the value that follows from measurements in five (listed by Devreese, arXiv:cond-mat/0004497) and was half of it in CuCl (whose measured phonon we took from memory), and holes, edges of d or f bands and compounds of Pb, Bi or Po weren't tested."}, "notes": ["Spin–orbit coupling is left out. Where an edge is made of the levels of Sn, other than s levels, it can change that carrier's mass severalfold, and the other values change with the mass.", "Masses are in electron masses, at the polar phonons' energy from each band edge, and α is the Fröhlich coupling. The model leaves out short-range forces, which can trap a carrier whatever its α.", "The remaining notes are on the crystal's structure and ground state.", "The gap of an oxide of Zn, Cd, In or tetravalent Sn in r²SCAN is often half the real one."], "structure": {"cell": {"a": 9.862, "b": 6.132, "c": 5.394, "beta": 99.88}, "sites": [["Zn", "4i", 0.3022, 0, 0.9284], ["Sn", "2a", 0, 0, 0], ["Sn", "4h", 0, 0.2563, 0.5], ["O", "4i", 0.1047, 0, 0.3614], ["O", "4i", 0.393, 0, 0.6316], ["O", "8j", 0.124, 0.2289, 0.8607]], "relaxed_in": "r²SCAN", "starting_structure": "a calculated one from the Alexandria database"}, "values": {"electron_frohlich_coupling": 1.33, "electron_polaron_binding_meV": 81, "electron_polaron_mass_m_e": 0.34, "hole_frohlich_coupling": 4.66, "hole_polaron_binding_meV": 304, "hole_polaron_mass_m_e": null, "mean_longitudinal_polar_phonon_meV": 60}, "ground_state": {"method": "r²SCAN", "program": "dft", "energy_above_hull_meV_per_atom": 107, "magnetic_order": "none"}, "notes_on_the_results": {"notes": ["ε∞ is 3.94 and ε₀ is 11.7, and 1/ε∞ − 1/ε₀, as a mean over directions, is 0.168. The longitudinal polar modes that screen most lie between 25 and 84 meV. One mean stands for them only roughly.", "Electrons, at Γ: the conductivity mass is 0.26, and α uses ⟨√m⟩² = 0.26. Summed over the polar modes, α is 1.33, and with a mean phonon of 60 meV the length √(ħ/2mω) is 15.6 Å. The polaron is bound by 81.0 meV, and its mass is 0.34.", "Holes, at Γ: the conductivity mass is 2.4, and α uses ⟨√m⟩² = 3.3. Summed over the polar modes, α is 4.66, and with a mean phonon of 61 meV the length √(ħ/2mω) is 4.3 Å. The polaron is bound by 304 meV, and its mass is 14. With the band's anisotropy, the coupling adds to the polaron's mass, to first order, as α = 6.37 would in a round band. By direction and band, the masses run from about 1.3 to 42 or more, so one mass stands for them only roughly. The polaron's mass counts as no value, since at so strong a coupling it rises steeply with any error in α, and the carrier may trap itself. Many carriers would lie further from the edge than the band was followed, so the conductivity mass and the polaron's mass are rough.", "Each band within 0.12 eV of an edge is calculated out to 0.4 Å⁻¹ from it, and interpolated smoothly between the calculated directions. The conductivity mass is from the carriers' mean squared speed in those bands, by Boltzmann's weights. Their kT is set to two fifths of the phonons' energy, so that a parabolic band's current would be carried at that energy.", "For the coupling and the range of masses, a band is taken as a parabola in each direction, which understates α and the polaron's mass where it flattens further out. Where it doesn't reach the phonons' energy, the parabola is fitted where it comes nearest to that, and is rough. In the coupling, a split-off band counts by its Boltzmann factor at 300 K, or is left out if it's over 0.04 eV away and flat in some direction. A polaron's mass is the conductivity mass times the factor that Feynman's whole solution gives for the ellipsoid that best fits its band.", "The remaining notes are on the crystal's structure and ground state.", "Another structure of this formula, one from the Materials Project in space group P6_3mc, lies 23 meV per atom below the crystal."]}, "run_times": {"this_property": ["r²SCAN DFPT Γ-point phonons, permittivity and Born charges with their ground state (13 atoms, 105 k-points, further k-points of its own for the field's response): 75 s on 16 vCPUs (Intel Xeon).", "r²SCAN single point with band energies (13 atoms, 72 k-points, bands at 105 k-points): 9 s on 16 vCPUs (Intel Xeon).", "Together these used 22 vCPU-minutes."]}}